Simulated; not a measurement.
{"formula": "K3USn2S6", "space_group": "C2/m", "property": "effective masses", "method": {"name": "r²SCAN+rVV10 without spin–orbit coupling or phonons, as the bare bands' conductivity masses, averaged over each edge's carriers at 300 K", "program": "The DFT code and BoltzTraP2 26.3.1"}, "notes": ["A carrier's mass is the harmonic mean over directions.", "The distance to the next band is the least at one k-point, among the states within 0.1 eV of the edge.", "The masses are averaged over magnetic domains.", "The moments are held in their order, which a real crystal may have lost at 300 K. Another order, even of nearly the same energy, can halve or double a heavy mass.", "Values are capped at 50 mₑ. A heavier mass is only rough, and the interpolation's noise can make it far too light.", "In reality an actinide's 5f bands are much changed by spin–orbit coupling and by correlation, which are left out, so the figures for any edge that is made of them are only a rough guide.", "The remaining notes are on the crystal's structure and ground state.", "A partly filled 5f shell has several states in r²SCAN, and a calculation can end in one that is up to 0.1 eV per atom above the lowest, with another gap and another ranking of the magnetic orders.", "The ground state's moments on uranium are the spins alone, without the orbital moments that spin–orbit coupling brings. The real moments on uranium, and their order, may be quite different, or they may vanish.", "r²SCAN puts the filled 5f levels of uranium too high and the empty ones too low, so the real gap may be much wider than r²SCAN's.", "With spin–orbit coupling a gap in r²SCAN+rVV10 is usually too narrow, so it needn't be nearer the real one than the gap without.", "r²SCAN+rVV10 can choose the wrong magnetic order, or give one to a crystal that really has none."], "caution": "Some of these results are doubtful; see the notes after them.", "structure": {"cell": {"a": 7.218, "b": 12.483, "c": 7.463, "beta": 108.75}, "sites": [["K", "2a", 0, 0, 0], ["K", "4g", 0, 0.3246, 0], ["U", "2d", 0, 0.5, 0.5], ["Sn", "4h", 0, 0.1652, 0.5], ["S", "4i", 0.2615, 0, 0.7055], ["S", "8j", 0.2218, 0.346, 0.7035]], "relaxed_in": "r²SCAN+rVV10", "starting_structure": "a calculated one from the Alexandria database"}, "values": {"electron_mass_mₑ": 13, "electron_masses_by_direction_mₑ": {"along b": 6.4, "along a": 14, "normal to the ab plane": "over 50"}, "electron_density_of_states_mass_mₑ": 13, "effective_density_of_conduction_states_at_300_K_per_cm3": 1.1e+21, "distance_to_the_next_conduction_band_of_its_spin_eV": 0.0, "hole_mass_mₑ": 0.99, "hole_masses_by_direction_mₑ": {"along a": 0.64, "along b": 0.68, "normal to the ab plane": "over 50"}, "hole_density_of_states_mass_mₑ": 2.5, "effective_density_of_valence_states_at_300_K_per_cm3": 9.8e+19, "distance_to_the_next_valence_band_of_its_spin_eV": 0.11}, "ground_state": {"method": "r²SCAN+rVV10", "program": "dft", "energy_above_hull_meV_per_atom": 4, "magnetic_order": "antiferromagnetic"}, "notes_on_the_results": {"notes": ["Electrons: 6.36 mₑ along b, 14.5 along a and 77 normal to the ab plane, with a harmonic mean of 12.5. Their density-of-states mass, with all bands and valleys, is 12.8 mₑ. At the edge's own wavevector, the next band of its spin lies 0.09 eV higher. Among the states within 0.1 eV of the edge, that vertical distance falls to zero.", "Holes: 0.64 mₑ along a, 0.68 along b and 130 normal to the ab plane, with a harmonic mean of 0.99. Their density-of-states mass, with all bands and valleys, is 2.48 mₑ. At the edge's own wavevector, the next band of its spin lies 0.16 eV lower. Among the states within 0.1 eV of the edge, that vertical distance falls to about 0.11 eV.", "The magnetic cell is twice as large as the crystal's primitive cell. That folds the bands, so the next band can be the same one, brought from another wavevector.", "A check of the slopes at some points suggests that the interpolation makes the electrons about 9% too light."], "on_the_method": {"known_error": "We have no test on magnets or on bands as narrow as its electrons', whose masses depend strongly on the functional, and whose real carriers often hop as small polarons."}}, "run_times": {"this_property": ["r²SCAN+rVV10 single point with band energies, 6 runs (24 atoms, 90 k-points, spin-polarised): from 34 s (bands at 46 k-points) to 5.3 min (bands at 320 k-points) on 16 vCPUs, summing to 13 min.", "BoltzTraP2, band interpolation and Boltzmann transport (24 atoms, 24 bands, 573 irreducible k-points): 7 s on 4 vCPUs (Intel Xeon).", "Together these used 3.6 vCPU-hours."]}}